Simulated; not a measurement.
{"material": "amorphous Al₇₆Si₁₄Sr₁₀ oxide", "family": "amorphous high-κ oxides", "design": {"base": "Al", "second": "Si", "second_percent": 14, "third": "Sr", "third_percent": 10, "fourth": null, "fourth_percent": 0, "nitrogen": 0}, "nominal_atomic_percent": {"Al": 30.16, "O": 60.32, "Si": 5.56, "Sr": 3.97}, "method": "One cell of this glass, which learned potentials quenched from the melt and DFT then relaxed. One cell's values scatter about the glass's. Springs kept the hot anions from pairing. So fast a quench leaves more disorder than a real glass has, and the composition may really crystallise or unmix. VASP then calculated the cells in r²SCAN+rVV10 at one k-point, without spin. A cell counts as relaxed if no force is over 0.15 eV/Å. A learned potential proposes how the ions follow a strain or a field, and directions in which it slides are pinned. That can leave one cell's modulus a fifth too high. The moduli are Voigt's averages, an upper bound. Neighbours are counted within 1.32 times the cation's usual distance to its three nearest anions, and their means are over the cations. The mean bond length averages each kind of bond's median. The formation energy is from the elements' crystals and molecules, whose runs had their own cutoff and k-meshes, with no correction. The electrons' responses are plain r²SCAN's. The spectrum is of independent electrons on a finer mesh, with the empty bands raised by HSE06's shift. Tauc's line is fitted where α is 30,000 to 200,000 per cm, and no gap is given where it ends well below the cells' lowest transitions. The index is at 633 nm, from ε∞ in a finite field, with that spectrum's dispersion.", "check_against_measurements": {"summary": "Against measurements on dense films and bulk glasses of oxides and oxynitrides, this method's mean error, and its root-mean-square error in a change, were: density 1% low and 5% (45 cases); Young's modulus 18% low and 21% (29 cases); index 1% high and 3% (34 cases); dielectric constant κ 3% low and 37% (76 cases); Tauc gap 13% low and 23% (31 cases, and 1 with no value). Over amorphous materials of all sorts, they were 1% high and 2% for 50 bond lengths, and 1% high and 13% for 53 coordination numbers. No formation energy or thermal conductivity was compared.", "properties": {"density": {"bar": "met", "least_change_taken_as_resolved": "12%"}, "Young's modulus": {"bar": "missed, with an error in a change of 21% (23% among films), against a bar of 11% and 64% for predicting no change", "least_change_taken_as_resolved": "26%"}, "refractive index": {"bar": "missed, with an error in a change of 4.1% among films, against a bar of 3.5% and 19% for predicting no change", "least_change_taken_as_resolved": "7%"}, "dielectric constant κ": {"bar": "missed, with an error in a change of 37% (45% among films), against a bar of 15% and 90% for predicting no change", "least_change_taken_as_resolved": "57%"}, "Tauc gap": {"bar": "missed, with an error in a change of 23%, against a bar of 9% and 39% for predicting no change", "least_change_taken_as_resolved": "26%"}, "mean bond length": {"bar": "missed, with an error in a change of 2.7% among films, against a bar of 2% and 22% for predicting no change", "least_change_taken_as_resolved": "4%"}, "mean coordination number": {"bar": "missed, with an error in a change of 13% (15% among films), against a bar of 10% and 69% for predicting no change", "least_change_taken_as_resolved": "17%"}}}, "atoms_in_the_cell": {"Al": 30, "O": 61, "Si": 6, "Sr": 4}, "density_g_per_cm3": 2.929, "youngs_modulus_gpa": 102.062, "mean_coordination": 4.475, "mean_bond_length_angstrom": 1.888, "formation_energy_ev_per_atom": -3.185, "static_dielectric_constant": 7.623, "refractive_index": 1.604, "tauc_gap_ev": 5.563, "bulk_modulus_gpa": 74.837, "shear_modulus_gpa": 40.096, "electronic_dielectric_constant": 2.536, "hse06_gap_between_levels_at_gamma_ev": 5.341, "failures": [], "structure_from_the_learned_potential": {"cubic_cell_side_angstrom": 10.939, "positions_angstrom": {"Al": [[8.855, 4.873, 3.846], [5.627, 9.19, 2.984], [6.446, 2.845, 8.185], [8.777, 1.63, 10.465], [5.786, 0.014, 6.96], [7.284, 2.565, 5.134], [1.033, 6.486, 2.098], [5.807, 5.335, 4.617], [9.698, 6.755, 10.482], [0.898, 2.74, 10.238], [4.448, 6.625, 1.817], [5.063, 5.835, 9.711], [9.886, 4.169, 1.025], [0.856, 4.968, 4.824], [6.589, 8.7, 8.588], [8.671, 10.481, 8.019], [3.644, 3.463, 4.103], [10.252, 2.303, 5.171], [2.789, 9.69, 5.676], [0.831, 8.766, 0.562], [7.416, 2.617, 2.101], [1.763, 3.498, 2.15], [5.401, 0.997, 4.013], [5.083, 8.07, 5.96], [0.185, 10.634, 10.042], [2.337, 0.938, 0.79], [4.548, 3.114, 0.873], [6.542, 5.821, 7.475], [9.271, 7.285, 7.574], [2.803, 5.23, 10.796]], "O": [[0.346, 4.755, 2.013], [10.181, 2.694, 10.894], [1.346, 4.884, 6.503], [6.284, 9.158, 10.246], [5.558, 6.857, 0.379], [0.104, 7.121, 0.661], [1.102, 9.151, 9.774], [6.004, 7.004, 8.686], [5.605, 9.187, 7.236], [7.619, 2.431, 9.46], [6.817, 8.758, 1.817], [5.697, 8.933, 4.631], [5.851, 6.478, 5.999], [1.279, 1.82, 1.908], [2.713, 9.944, 3.95], [5.053, 1.821, 7.532], [6.344, 0.806, 5.478], [4.125, 8.353, 2.32], [0.168, 0.758, 4.779], [4.44, 4.595, 10.899], [10.395, 9.142, 4.368], [8.663, 3.926, 2.282], [10.68, 10.116, 0.733], [3.269, 6.24, 9.458], [1.331, 1.044, 10.195], [6.373, 2.373, 3.523], [8.246, 1.264, 1.18], [9.566, 0.318, 9.404], [3.923, 1.802, 4.798], [7.023, 0.034, 8.217], [5.852, 4.534, 8.509], [1.925, 3.897, 3.968], [3.787, 0.011, 6.529], [10.349, 6.909, 8.871], [8.244, 5.917, 7.359], [2.724, 6.102, 1.44], [3.349, 8.118, 6.14], [8.21, 7.538, 10.867], [10.831, 2.658, 6.776], [0.736, 6.594, 4.011], [1.5, 8.284, 2.198], [4.633, 4.234, 5.224], [2.58, 10.21, 1.217], [3.62, 3.381, 2.346], [7.505, 2.997, 6.823], [9.16, 6.635, 3.851], [2.53, 2.486, 6.932], [1.18, 9.762, 6.354], [7.364, 4.475, 4.632], [9.368, 5.085, 10.642], [3.833, 1.633, 0.271], [0.979, 3.671, 8.788], [10.362, 7.345, 6.193], [8.765, 1.937, 4.398], [6.201, 2.795, 0.926], [9.611, 10.574, 6.591], [5.254, 10.876, 2.681], [1.872, 3.81, 0.274], [10.265, 4.102, 4.649], [8.325, 8.706, 8.087], [5.296, 5.957, 3.106]], "Si": [[2.767, 9.271, 2.522], [6.778, 8.029, 0.393], [10.816, 10.3, 5.581], [1.245, 3.431, 7.223], [10.317, 7.487, 4.592], [3.801, 1.649, 6.466]], "Sr": [[9.309, 4.058, 8.361], [5.896, 0.375, 0.321], [1.683, 7.461, 7.936], [10.03, 0.343, 2.619]]}}, "structure_relaxed_by_dft": {"cubic_cell_side_angstrom": 10.932, "positions_angstrom": {"Al": [[8.845, 4.876, 3.839], [5.629, 9.179, 2.971], [6.435, 2.845, 8.185], [8.774, 1.627, 10.462], [5.778, 0.007, 6.955], [7.274, 2.564, 5.13], [1.033, 6.485, 2.102], [5.803, 5.324, 4.617], [9.702, 6.738, 10.473], [0.897, 2.739, 10.237], [4.442, 6.622, 1.816], [5.053, 5.838, 9.705], [9.886, 4.158, 1.034], [0.854, 4.972, 4.821], [6.587, 8.71, 8.585], [8.665, 10.473, 8.022], [3.644, 3.458, 4.096], [10.241, 2.31, 5.168], [2.787, 9.681, 5.67], [0.825, 8.757, 0.559], [7.404, 2.623, 2.102], [1.76, 3.499, 2.151], [5.396, 0.988, 4.006], [5.083, 8.061, 5.946], [0.191, 10.629, 10.029], [2.341, 0.938, 0.786], [4.544, 3.12, 0.868], [6.531, 5.821, 7.473], [9.268, 7.278, 7.574], [2.789, 5.235, 10.787]], "O": [[0.346, 4.753, 2.02], [10.175, 2.683, 10.896], [1.341, 4.886, 6.501], [6.284, 9.145, 10.251], [5.552, 6.842, 0.38], [0.1, 7.116, 0.667], [1.093, 9.138, 9.764], [6.0, 7.006, 8.684], [5.601, 9.174, 7.225], [7.613, 2.417, 9.45], [6.827, 8.706, 1.833], [5.692, 8.936, 4.622], [5.843, 6.469, 5.993], [1.281, 1.819, 1.904], [2.72, 9.946, 3.947], [5.053, 1.813, 7.533], [6.337, 0.805, 5.475], [4.127, 8.348, 2.314], [0.168, 0.77, 4.777], [4.427, 4.597, 10.888], [10.385, 9.146, 4.369], [8.652, 3.93, 2.279], [10.685, 10.123, 0.732], [3.259, 6.242, 9.451], [1.334, 1.046, 10.185], [6.361, 2.371, 3.521], [8.231, 1.269, 1.181], [9.556, 0.317, 9.405], [3.918, 1.794, 4.785], [7.005, 0.005, 8.23], [5.847, 4.533, 8.51], [1.929, 3.902, 3.968], [3.792, 0.007, 6.515], [10.353, 6.888, 8.862], [8.233, 5.916, 7.365], [2.723, 6.095, 1.449], [3.35, 8.105, 6.121], [8.21, 7.508, 10.851], [10.819, 2.657, 6.773], [0.738, 6.597, 4.01], [1.5, 8.283, 2.196], [4.639, 4.213, 5.23], [2.596, 10.207, 1.208], [3.617, 3.376, 2.342], [7.488, 2.998, 6.819], [9.155, 6.634, 3.834], [2.531, 2.49, 6.93], [1.182, 9.761, 6.35], [7.359, 4.473, 4.631], [9.375, 5.069, 10.637], [3.833, 1.64, 0.262], [0.975, 3.67, 8.788], [10.349, 7.334, 6.187], [8.756, 1.943, 4.392], [6.198, 2.811, 0.921], [9.602, 10.577, 6.593], [5.275, 10.867, 2.66], [1.866, 3.813, 0.279], [10.256, 4.106, 4.644], [8.328, 8.699, 8.093], [5.277, 5.949, 3.115]], "Si": [[2.77, 9.269, 2.515], [6.78, 8.004, 0.393], [10.808, 10.303, 5.579], [1.242, 3.431, 7.223], [10.306, 7.491, 4.584], [3.8, 1.651, 6.459]], "Sr": [[9.294, 4.058, 8.362], [5.893, 0.389, 0.287], [1.69, 7.452, 7.93], [10.015, 0.346, 2.618]]}}, "run_times": ["melt and quench on the learned potential PET-MAD-S 1.6 (with VASP's single points, to correct its pressure), 6 runs (98 to 101 atoms): 5,222 to 5,938 s each on 4 vCPUs (AMD EPYC).", "r²SCAN+rVV10 relaxation in VASP, 6 runs (98 to 101 atoms): 198 to 329 s each on 16 vCPUs (AMD EPYC, Intel Xeon).", "r²SCAN response to a field in VASP, 4 runs (98 to 101 atoms): 835 to 1,377 s each on 16 vCPUs (AMD EPYC).", "r²SCAN+rVV10 force constants in VASP, 4 runs (98 to 101 atoms): 482 to 678 s each on 16 vCPUs (AMD EPYC).", "r²SCAN+rVV10 elastic constants in VASP, 6 runs (98 to 101 atoms): 632 to 1,698 s each on 16 vCPUs (AMD EPYC, Intel Xeon).", "HSE06 levels in VASP, 4 runs (98 to 101 atoms): 130 to 222 s each on 16 vCPUs (AMD EPYC).", "r²SCAN optical spectrum in VASP, 4 runs (98 to 101 atoms): 396 to 1,027 s each on 16 vCPUs (AMD EPYC)."]}